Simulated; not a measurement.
{"formula": "La3PdGe3", "space_group": "Imm2", "property": "Bader charges", "method": {"name": "r²SCAN, with Bader's analysis of the density", "program": "our DFT code", "known_error": "In our tests on over 100 crystals, our DFT code's and VASP's mean charges of an element differed by 0.01 e in the median, and by about 0.3 e at most, in perchlorates, where our DFT code's match a calculation with all the electrons."}, "notes": ["Sites are numbered by element in the order of the structure's list, and are given only where an element's atoms differ by 0.05 e or more.", "A Bader charge is not an oxidation state: in a salt it's usually smaller, and in an alloy it also counts how the atoms share the space.", "Our own script averages the atoms' charges, and gives any maximum of the density on a bond between two like atoms of a non-metal or metalloid to those atoms.", "Electrons between the atoms, as in an electride, count as an atom's unless the density has a maximum there."], "caution": "The crystal's structure or ground state is in some doubt; see the notes after the results.", "values": {"mean_charges_e": {"La": 1.4, "Pd": -0.97, "Ge": -1.08}, "charges_of_unlike_sites_e": {"La1": 1.35, "La2": 1.29, "La3": 1.57, "Ge1": -1.25, "Ge2": -1.21, "Ge3": -0.78}, "mean_basin_volumes_Å3": {"La": 24.6, "Pd": 23.5, "Ge": 27.1}}, "structure": {"cell": {"a": 4.277, "b": 4.396, "c": 19.028}, "sites": [["La", "2a", 0, 0, 0], ["La", "2a", 0, 0, 0.3666], ["La", "2b", 0, 0.5, 0.6815], ["Pd", "2b", 0, 0.5, 0.1165], ["Ge", "2a", 0, 0, 0.5412], ["Ge", "2a", 0, 0, 0.8268], ["Ge", "2b", 0, 0.5, 0.2446]], "relaxed_in": "r²SCAN", "starting_structure": "a calculated one from the Alexandria database"}, "ground_state": {"method": "r²SCAN", "program": "our DFT code", "energy_above_hull_meV_per_atom": 43, "magnetic_order": "ferromagnetic", "kind_of_order_is_decided_in_this_method": false}, "notes_on_the_results": {"notes": ["The remaining notes are on the crystal's structure and ground state.", "The magnetic order is undecided, since a rougher run with opposed spins, which are slight within the atomic spheres, ended near or below parallel spins and wasn't followed up. DFT often gives a metal weak moments that the real one lacks, so this one's may not be real."]}, "run_times": {"this_property": ["Our DFT code, r²SCAN single point with Bader charges (7 atoms, 512 k-points, spin-polarised): 65 s on 16 vCPUs (AMD EPYC)."]}}